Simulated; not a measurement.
{"formula": "Hf3Si2", "space_group": "P4/mbm", "property": "relaxed structure and ground state", "method": {"name": "r²SCAN+D4", "program": "dft", "in_general": "The crystal is relaxed with density functional theory in a plane-wave PAW code, using r²SCAN+D4, with spin. That is r²SCAN, a meta-GGA functional, with the D4 correction for dispersion forces. DFT starts from a learned potential's guess (PET-MAD or PET-OMat) where that lies near the starting structure, and from the starting structure too where the guess goes far. A few collinear magnetic orders are tried wherever a moment survives, and the relaxation keeps the starting symmetry unless such an order lowers it. All this is at 0 K, for perfectly ordered crystals, without zero-point energy, spin–orbit coupling or a Hubbard U. D4 adds an attraction between pairs of atoms, whose strength goes by their elements, their numbers of neighbours and their estimated charges, and a term for triples. For many elements the pairs' strength can change abruptly with the number of neighbours, which put steps of up to 40 meV per atom in the energies of their measured crystals as we scaled the cells. Such steps turned up with Be, Na, Mg, K, Ca, Cr, Mn, Fe, Co, Ni, Rb, Sr, Tc, Ru, Pd, In, Sn, Cs, Ba, Eu, Re, Os, Tl and Pb, though seldom with some of them. Smaller ones, of up to about 7 meV per atom, also turned up with some of the other elements, most often Mo and W."}, "structure": {"cell": {"a": 6.991, "c": 3.649}, "sites": [["Hf", "2a", 0, 0, 0], ["Hf", "4h", 0.1732, 0.6732, 0.5], ["Si", "4g", 0.3765, 0.8765, 0]], "relaxed_in": "r²SCAN+D4", "starting_structure": "a calculated one from the Materials Project", "before_relaxation": {"space_group": "P4/mbm", "cell": {"a": 6.99, "c": 3.663}, "sites": [["Hf", "2a", 0, 0, 0], ["Hf", "4h", 0.1732, 0.6732, 0.5], ["Si", "4g", 0.3764, 0.8764, 0]]}}, "values": {"volume_Å3_per_atom": 17.83, "density_g_per_cm3": 11.02, "formation_energy_eV_per_atom": -0.855, "band_gap_eV": 0.0, "magnetic_order": "none"}, "notes_on_the_results": {"notes": ["Relaxed Hf₃Si₂: space group P4/mbm, 10 atoms in the primitive cell, 17.83 Å³ per atom, 11.02 g/cm³", "Neighbours: Hf1 has 4 Si at 2.77 Å and 10 Hf (8 at 3.16 and 2 at 3.65 Å). Hf2 has 6 Si (2 at 2.71 and 4 at 2.78 Å) and 11 Hf at 3.16 to 3.66 Å. Si has 1 Si at 2.44 Å and 8 Hf (2 at 2.71, 2 at 2.77 and 4 at 2.78 Å).", "Formation energy: −0.855 eV per atom, from hcp Hf (space group P6_3/mmc) and Si (space group Fd-3m).", "Magnetism: no moments. No lower state came from starting with parallel or opposed spins. The first, coarse run had moments, which died in the relaxation.", "Band gap (r²SCAN+D4): none, so it is a metal. The density of states at the Fermi level, averaged over about 0.1 eV, is 0.64 per eV per atom."]}, "run_times": {"this_calculation": ["r²SCAN+D4 single point, 10 runs: from 11 s (10 atoms, 192 k-points, light settings) to 51 s (20 atoms, 96 k-points, spin-polarised, light settings) on 4 vCPUs (AMD EPYC), summing to 3.6 min.", "r²SCAN+D4 single point, 3 runs (spin-polarised, light settings): from 9 s (10 atoms, 180 k-points) to 50 s (20 atoms, 96 k-points) on 16 vCPUs, summing to 72 s.", "r²SCAN+D4 relaxation, 2 runs (10 atoms, 216 k-points, spin-polarised, 6 steps): 28 to 30 s each on 16 vCPUs (Intel Xeon).", "r²SCAN+D4 single point with band energies (10 atoms, 252 k-points, bands at 138 k-points): 6 s on 16 vCPUs (AMD EPYC).", "Together these used 51 vCPU-minutes."]}}